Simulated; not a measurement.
{"formula": "La2MgZnTe5", "space_group": "Cmc2_1", "property": "point defect", "of": {"defect": "N on Te's site", "site": ["Te", "4a", 0, 0.2861, 0.0231]}, "method": {"name": "HSE06 supercell at one k-point, with the atoms held where r²SCAN+rVV10 left them after a search in PBEsol, and corrected for its size", "program": "VASP 6.6.1, with our DFT code for the band gap and the permittivities, and pydefect 0.10.1 for the correction"}, "notes": ["Charges from +1 to −1 were calculated, in a supercell of 54 atoms whose images lie 11.5 Å apart. There, at one mean-value k-point, away from Γ, VASP relaxed twelve defect structures with PBEsol, and then, with r²SCAN+rVV10, the best at each charge that the defect held. A relaxation stops, often at its first step in the second functional, once it is predicted to gain under 4 meV more in the first or 8 meV in the second, and that gain is counted. One that runs out of steps may have up to 50 meV left. The size correction (after Kumagai and Oba) uses a static permittivity of 19 to 20 by axis. Of three sites it is on the one that is lowest at a charge of −1, by 0.10 and 0.60 eV in PBEsol. Its other charges were started only there, and on another site its levels may differ. Of the five sites that Te has, only three were calculated.", "Only the nearest neighbours are listed, so longer bonds may be left out.", "The remaining notes are on the crystal's structure and ground state.", "Without spin–orbit coupling, a narrow gap in r²SCAN+rVV10 of a compound of Sb, Te, Hg or Tl can be too wide as well as too narrow.", "With spin–orbit coupling a gap in r²SCAN+rVV10 is usually too narrow, so it needn't be nearer the real one than the gap without."], "caution": "Some of these results are doubtful; see the notes after them.", "values": {"host_band_gap_eV": 1.37, "stable_charges": [1, -1], "further_charges_may_be_stable": true, "transition_levels": [{"charges": "+1/-1", "above_valence_band_eV": 0.08, "below_conduction_band_eV": 1.29}]}, "structure": {"cell": {"a": 4.366, "b": 19.011, "c": 12.95}, "sites": [["La", "4a", 0, 0.1132, 0], ["La", "4a", 0, 0.1307, 0.3839], ["Mg", "4a", 0, 0.2025, 0.6738], ["Zn", "4a", 0, 0.4367, 0.2318], ["Te", "4a", 0, 0.0468, 0.6246], ["Te", "4a", 0, 0.2861, 0.0231], ["Te", "4a", 0, 0.3103, 0.3335], ["Te", "4a", 0, 0.3544, 0.688], ["Te", "4a", 0, 0.4977, 0.9078]], "relaxed_in": "r²SCAN+rVV10", "starting_structure": "a calculated one from the Alexandria database"}, "ground_state": {"method": "r²SCAN+rVV10", "program": "our DFT code", "energy_above_hull_meV_per_atom": 21, "magnetic_order": "none"}, "notes_on_the_results": {"notes": ["VASP then ran HSE06 on three of the defect's structures and on the perfect cell, with the atoms held. Those are the states that were stable in r²SCAN or might become so, and the hybrid hasn't tested any other charge. The valence-band top is the perfect cell's highest level, moved by r²SCAN's step from its k-point to the true top, and the gap of 1.4 eV is HSE06's by our DFT code. These values leave out spin–orbit coupling, which narrows the ground state's gap by 0.20 eV.", "As the Fermi level rises through the gap, the defect's charge goes from +1 to −1. (+1/−1) lies 0.08 eV above the valence-band top and 1.29 eV below the conduction-band bottom. It takes more than one electron at once, but there the charge 0 lies 0.06 eV higher by a hydrogen-like estimate, so near that a negative U isn't shown.", "Counting from the valence-band top, the study from r²SCAN+rVV10's energies, in the same gap, has (+1/−1) at 0.07 eV.", "At a charge of −1, it has 3 La at 2.18 to 2.36 Å, where Te had 2 Mg at 2.94 Å and 3 La at 3.24 to 3.30 Å (of which 2 Mg are now 3.78 Å away), and lies 0.8 Å off the site, and one La atom has moved 1.5 Å towards the defect's site. At a charge of +1, it has 1 Mg at 2.07 Å, 1 Te at 2.14 Å and 1 La at 2.28 Å, where Te had 2 Mg at 2.94 Å and 3 La at 3.24 to 3.30 Å (of which 2 La are now 3.58 Å away and 1 Mg is now 4.50 Å away), and lies 1.2 Å off the site, and one Zn atom has moved 1.0 Å away from the defect's site.", "Much of the conduction-band bottom lies on La, whose 4f levels r²SCAN+rVV10 misplaces, so the defect's levels are less sure than usual.", "The level (+1/−1) lies so near the valence-band top that the charge +1 may not be stable."], "on_the_method": {"known_error": "Only two deep acceptors' levels were checked, which were 0.06 and 0.13 eV deeper than measured."}}, "run_times": {"this_property": ["Our DFT code, r²SCAN single point, 2 runs (18 atoms): 21 s (20 k-points) and 51 s (80 k-points) on 4 vCPUs (AMD EPYC).", "Our DFT code, r²SCAN single point with band energies (18 atoms, 20 k-points, bands at 48 k-points): 22 s on 16 vCPUs (AMD EPYC).", "Our DFT code, r²SCAN single point with band energies, 2 runs (18 atoms): 28 s (60 k-points, bands at 4 k-points) and 34 s (20 k-points, bands at 16 k-points) on 4 vCPUs (AMD EPYC).", "Our DFT code, HSE06 single point with band energies (18 atoms, 48 k-points, bands at 1 k-point): 13 min on 32 vCPUs (AMD EPYC).", "Our DFT code, r²SCAN DFPT Γ-point phonons, permittivity and Born charges with their ground state (18 atoms, 81 k-points, further k-points of its own for the field's response): 5.0 min on 16 vCPUs (AMD EPYC).", "pydefect, finite-size charge corrections, 15 runs: 2 to 4 s each on 4 vCPUs, summing to 39 s.", "Its runs, timed or not, include those on the perfect crystal, and the semilocal search for the defect's structures."]}}